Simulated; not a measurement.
{"formula": "Y2RuAu", "space_group": "P4/mmm", "property": "electric field gradients and quadrupole couplings", "method": {"name": "r²SCAN", "program": "dft", "known_error": "These runs use's own PAW data, which differ from the ground state's."}, "notes": ["The gradients are for atoms at rest. Vzz is the tensor's principal value of largest size. A coupling is the size of eQVzz/h, for the isotope's tabulated quadrupole moment Q (Stone, IAEA, INDC(NDS)-0833, 2021).", "Spin–orbit coupling is left out, which can move the gradients at and beside Au. In our tests it moved some heavy elements' by next to nothing, and Bi's in Bi₂Se₃ by over half."], "caution": "Some of these results are doubtful; see the notes after them.", "structure": {"cell": {"a": 4.921, "c": 3.506}, "sites": [["Y", "2e", 0, 0.5, 0.5], ["Ru", "1a", 0, 0, 0], ["Au", "1c", 0.5, 0.5, 0]], "relaxed_in": "r²SCAN", "starting_structure": "a calculated one from the Alexandria database"}, "values": {"sites": {"Y": {"Vzz_1e21_V_per_m2": 2.51, "asymmetry": 0.71}, "Ru": {"Vzz_1e21_V_per_m2": -7.04, "asymmetry": 0.0, "isotope": "101Ru", "quadrupole_coupling_size_MHz": 78.4, "highest_NQR_line_MHz": 23.5}, "Au": {"Vzz_1e21_V_per_m2": 6.46, "asymmetry": 0.0, "Vzz_axis": "along c", "isotope": "197Au", "quadrupole_coupling_size_MHz": 85.5, "highest_NQR_line_MHz": 42.7}}}, "ground_state": {"method": "r²SCAN", "program": "dft", "energy_above_hull_meV_per_atom": 67, "magnetic_order": "none"}, "notes_on_the_results": {"notes": ["By Löwdin's projections in the DFT code, Au's d orbitals hold 9.57 electrons, and dxy + dx²−y² − (dxz + dyz)/2 − dz² is −0.01, with z along the axis of Vzz. These counts move charge from anions to cations, so they compare only between sites with like neighbours, and to about 0.03 electron. A positive imbalance makes Vzz more positive, but uneven p orbitals, which aren't counted, often outweigh it.", "The gradient at Au is less sure than the known error says. Those of linear gold(I) were 11 to 38% too small, and those of square-planar gold(III) up to 1.9 mm/s off, most of all where the measured one is near zero.", "At Y and Ru, a coarser mesh of k-points may change the gradient by up to a quarter, or by 0.04 × 10²¹ V/m² where it is small.", "The remaining notes are on the crystal's structure and ground state.", "The crystal lies 67 meV per atom above another structure of this formula, one from Alexandria in space group P4/mmm too but with its atoms arranged differently."]}, "run_times": {"this_property": ["r²SCAN single point with electric field gradients (4 atoms, 11,264 k-points): 36 s on 4 vCPUs (AMD EPYC).", "r²SCAN single point with electric field gradients on a coarser k-mesh as a check (4 atoms, 4,608 k-points): 47 s on 4 vCPUs (Intel Xeon).", "r²SCAN single point (4 atoms, 2,560 k-points): 38 s on 4 vCPUs (Intel Xeon).", "Together these used 8.1 vCPU-minutes."]}}